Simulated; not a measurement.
{"formula": "SrYbI4", "space_group": "P2/m", "property": "refractive index and optical absorption", "method": {"name": "r²SCAN+rVV10 by independent particles, moved to HSE06's gap, without excitons, local fields, phonons or spin–orbit coupling", "program": "dft", "known_error": "We have no test on compounds of ytterbium, and in our tests on 54 other crystals with direct gaps over 1.2 eV, it missed the refractive index measured below the gap by 3% on average."}, "notes": ["The onsets share the error of HSE06's gap. In our tests on two compounds of divalent ytterbium, HSE06's gap without spin–orbit coupling was 0.3 and 0.85 eV narrower than the measured one.", "HSE06 puts ytterbium's filled 4f levels too high, so a gap that starts from them is too narrow, and far too narrow with the coupling.", "The remaining notes are on the crystal's structure and ground state.", "r²SCAN binds trivalent Yb too weakly, by about 0.6 eV for each Yb atom beyond its usual error, and divalent YbCl₂ by 0.4, in our tests against measurement.", "r²SCAN puts ytterbium's filled 4f states too high, so the real gap may be much wider than r²SCAN's.", "The ground state's two gaps alone don't show whether spin–orbit coupling has inverted the bands.", "With spin–orbit coupling a gap in r²SCAN+rVV10 is usually too narrow, unless the bands are inverted, so it needn't be nearer the real one than the gap without."], "caution": "Some of these results are doubtful; see the notes after them.", "structure": {"cell": {"a": 7.48, "b": 4.565, "c": 7.965, "beta": 110.44}, "sites": [["Sr", "1a", 0, 0, 0], ["Yb", "1f", 0, 0.5, 0.5], ["I", "2m", 0.2531, 0, 0.7373], ["I", "2n", 0.2584, 0.5, 0.2663]], "relaxed_in": "r²SCAN+rVV10", "starting_structure": "a calculated one from the Alexandria database"}, "values": {"refractive_index_at_long_wavelengths": 1.86, "electronic_permittivity": 3.45, "refractive_index_at_589_nm": 1.91, "refractive_index_at_589_nm_by_polarisation": {"perpendicular to the bc plane": 1.87, "along c": 1.93, "along b": 1.93}, "birefringence_at_long_wavelengths": 0.043, "birefringence_at_589_nm": 0.06, "abbe_number": 20, "onset_of_direct_absorption_at_1_per_μm_eV": 3.1, "onset_above_band_gap_eV": 0.04, "onset_of_direct_absorption_at_10_per_μm_eV": 7.0, "direct_absorption_at_589_nm_per_μm": 0, "efficiency_of_an_ideal_solar_cell_0.5_μm_thick_by_direct_absorption_percent": 3.5}, "ground_state": {"method": "r²SCAN+rVV10", "program": "dft", "energy_above_hull_meV_per_atom": 16, "magnetic_order": "none"}, "notes_on_the_results": {"notes": ["The shift to HSE06's gap, of 2.20 eV, is probably set by d or f levels. It would then be false for the other transitions, and this spectrum far from the real one.", "Every transition is moved up by 2.20 eV, which makes the least direct gap 3.07 eV, as in HSE06. That is also its band gap, to within 0.02 eV.", "The transition across r²SCAN+rVV10's least direct gap, at Γ, is weak: its Kane energy 2|p|²/m is 0.07 eV, as a mean over polarisations. That is summed over the 3 transitions within about 0.03 eV of the lowest. No transition at that point up to 3.0 eV higher has a mean Kane energy of 1 eV.", "Some polarisation reaches 1 per μm at 3.07 eV, and at 3.17 eV all of them do, a spread of 0.10 eV. The first polarisation lies along b and the last nearly perpendicular to the bc plane, 90° apart.", "Up to 10 eV, the mean ε₂, smoothed by 0.1 eV, has peaks of 0.78 at 3.6 eV and 5.5 at 7.5 eV.", "Sunlight (AM1.5G) offers 1.6 mA/cm² above the band gap of 3.06 eV, of which a film 500 nm thick on a mirror, with no reflection at its front, absorbs 1.4. With only the radiative loss of a perfect absorber with that gap, a film's efficiency would be 3.5%. That is as uncertain as the absorption near the edge.", "The shift exceeds the gap that it corrects, so the strength of the absorption near the edge is uncertain. Local fields would lower the index and the absorption most for light polarised perpendicular to its layers. In our tests on four layered semiconductors, that index less the one within the layers was 0.2 to 0.6 too high, so a large birefringence may be half the real one, and a small one many times too small or of the wrong sign. If p, d or f levels of I form a band edge, spin–orbit coupling mixes them, which can brighten a weak or forbidden transition, though not one that parity forbids, and can shrink the spread between polarisations. r²SCAN+rVV10 misplaces the f levels of Yb, so the transitions from or to them are unreliable.", "Spin–orbit coupling, which is left out, narrows the least direct gap by 0.62 eV, and may move the onsets by as much. The Abbe number would be lower, with the edge so near to blue light. A solar cell's efficiency could be far from this one."]}, "run_times": {"this_property": ["HSE06 single point with band energies (6 atoms, 54 k-points, bands at 6 k-points): 95 s on 16 vCPUs (Intel Xeon).", "r²SCAN+rVV10 single point with independent-particle optics (6 atoms, 120 k-points, 60-point k-mesh for the optics, 104 bands, k·p interpolation between the k-points): 72 s on 4 vCPUs (Intel Xeon).", "r²SCAN+rVV10 single point with independent-particle optics (6 atoms, 120 k-points, 1 k-point for the optics, 22 empty bands): 43 s on 4 vCPUs (Intel Xeon).", "Together these used 33 vCPU-minutes."]}}